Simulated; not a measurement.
{"formula": "V6W3Ru", "space_group": "P2_1/m", "property": "Mössbauer parameters", "of": {"nucleus": "99Ru"}, "method": {"name": "r²SCAN", "program": "dft", "known_error": "In our tests its isomer shifts missed 11 measured ones by 0.06 mm/s on average, of a range of 1.9."}, "notes": ["The parameters are for atoms at rest. Velocities are for the γ ray of 89.4 keV. The coupling is eQVzz, for the excited level's tabulated quadrupole moment Q of +231 mb (Stone, IAEA, INDC(NDS)-0833, 2021).", "The isomer shift is against Ru metal, from the density at the nucleus by a straight line that is fitted to the measured shifts of 11 sites. Four of those are complex ions, which we calculated in salts of our own choice. We haven't compared this nucleus's calculated couplings with measured ones.", "Spin–orbit coupling is left out, which can move the gradients at and beside W. In our tests it moved some heavy elements' by next to nothing, and Bi's in Bi₂Se₃ by over half."], "values": {"sites": {"Ru": {"isomer_shift_mm_per_s": 0.17, "quadrupole_coupling_mm_per_s": -0.17, "Vzz_1e21_V_per_m2": -2.17, "asymmetry": 0.3, "Vzz_axis": "at 57° to its shortest bond (to V)"}}}, "structure": {"cell": {"a": 7.423, "b": 4.303, "c": 9.083, "beta": 105.77}, "sites": [["V", "2e", 0.0483, 0.25, 0.3978], ["V", "2e", 0.149, 0.25, 0.7014], ["V", "2e", 0.2456, 0.25, 0.9986], ["V", "2e", 0.4495, 0.25, 0.6019], ["V", "2e", 0.653, 0.25, 0.198], ["V", "2e", 0.854, 0.25, 0.8024], ["W", "2e", 0.3489, 0.25, 0.2993], ["W", "2e", 0.5484, 0.25, 0.8991], ["W", "2e", 0.7543, 0.25, 0.4995], ["Ru", "2e", 0.9496, 0.25, 0.0999]], "relaxed_in": "r²SCAN", "starting_structure": "a calculated one from the Alexandria database"}, "ground_state": {"method": "r²SCAN", "program": "dft", "energy_above_hull_meV_per_atom": 20, "magnetic_order": "none"}, "notes_on_the_results": {"notes": ["By Löwdin's projections, Ru's d orbitals hold 7.34 electrons, and dxy + dx²−y² − (dxz + dyz)/2 − dz² is 0.00, with z along the axis of Vzz. These counts move charge from anions to cations, so they compare only between sites with like neighbours, and to about 0.03 electron. A positive imbalance makes Vzz more positive, but uneven p orbitals, which aren't counted, often outweigh it."]}, "run_times": {"this_property": ["r²SCAN single point with electric field gradients, 2 runs (20 atoms): 45 s (320 k-points) and 85 s (672 k-points) on 16 vCPUs (Intel Xeon).", "r²SCAN single point (20 atoms, 320 k-points): 58 s on 16 vCPUs (Intel Xeon).", "Together these used 50 vCPU-minutes."]}}